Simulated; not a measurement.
{"property": "adsorption energy", "adsorbate": "EtCOOH", "adsorbate_name": "propionic acid", "adsorbate_formula": "C3H6O2", "surface": "bare monoclinic WO₃(001)", "series": ["Adsorption of the carboxylic acids, RCOOH, on bare monoclinic WO₃(001), changing the group R", "Adsorption of ethyl compounds, EtX, on bare monoclinic WO₃(001), changing the head group X", "Adsorption of EtCOOH on bare oxides, changing the oxide"], "definition": "The energy of the slab with one adsorbate, less those of the relaxed clean slab and the free adsorbate, so that a negative one means binding. It has no zero-point, thermal or spin–orbit term.", "method": "Plane-wave PAW DFT, with a dipole correction and Gaussian smearing of 0.01 eV, extrapolated to none. r²SCAN+rVV10 relaxed the slabs at a cutoff of 570 eV with a shifted 2×2 mesh. rev-vdW-DF2, RPBE-D3, HSE06-D3 and ωB97M-V are self-consistent single points on those structures, at 510 eV (570 for ωB97M-V). D3 is the dftd3 library's, with zero damping for RPBE and Becke–Johnson damping for HSE06. The free adsorbate is in a box, at Γ, relaxed from a conformer that the learned potential OrbMol chose. The DFT code's cutoffs are the middle of a smooth edge, and its single points have its search for lower electronic states. The slab's runs have no spin, and that with the adsorbate was tested for a magnetic state.", "slab": "The slab was cut from the bulk crystal, with 4 layers of octahedra, of which the lowest 2 are held. Half of the outer W keep their upright O. Its back is bare and relaxed. Its cell has 96 O and 32 W, and one adsorbate on one side, which is 0.92 per nm².", "search": "The learned potential PET-MAD with D3 and another learned potential proposed poses from 240 starts and 48 further moves. DFT took a few steps in 10 trials, and went on to relax 4. The search was for the whole molecule, and didn't look for its reactions, whose products may lie much lower. Starts were put in contact, so a barrier may lie between the gas and a structure here.", "known_errors": "Against 25 measured energies of small molecules on bare MgO, TiO₂ and ZnO, r²SCAN+rVV10 passed our check. It missed them by 0.12 eV on average (20% of their mean), always binding too strongly, and changes between like cases by 0.08 eV (23%). The other methods' errors in the energies were 9% in rev-vdW-DF2, 17% in RPBE-D3, 24% in HSE06-D3 and 19% in ωB97M-V. In 76 adsorptions of molecules on silicon and, less often, its oxide and nitride, mostly weak ones, the mean differences from our values corrected to CCSD(T) were 8% (0.05 eV) for r²SCAN+rVV10, 10% for rev-vdW-DF2, 12% for ωB97M-V, 15% for RPBE-D3 and 17% for HSE06-D3. In 70 random cases, two searches that were at least as thorough as this one differed by over 0.05 eV in five (by up to 1.2 eV, or about 50%), and in a sixth only one of them found a minimum with the molecule whole. So a lower structure is missed in a few per cent or more. In 25 cases, 1.3 to 2 times the area moved the energy by 0.02 eV on average (1%), and 0.19 at most. In 27 cases on nine crystalline faces, a slab half as thick again moved it by 0.01 eV on average (1%) and 0.08 at most, but on rutile TiO₂(110) the thickness moved it by up to 0.3 eV (12%).", "notes": ["The crystal's relaxed lattice is up to 2.5% from the measured one (Acta Cryst. B 25, 1420), and the slab's W planes lie 3 to 4% further apart than in that relaxed crystal."], "adsorption_energy_eV": {"r²SCAN+rVV10": -1.52, "rev-vdW-DF2": -1.29, "RPBE-D3": -0.94, "HSE06-D3": -1.3, "ωB97M-V": -1.47}, "agreement": "The 5 functionals agree on the sign. They span 0.58 eV, or 38% of r²SCAN+rVV10's value.", "log10_of_the_desorption_rate_per_s": {"about": "Only an estimate, which takes the binding energy for the barrier. Its prefactor of 1e16 per second is assumed, and could be off by two or three powers of ten. Each 0.1 eV of error in the energy is about another, and r²SCAN+rVV10 mostly binds too strongly, so the true rate is probably higher, and may lie outside the range. A reaction may come first.", "150 °C": {"r²SCAN+rVV10": -2, "range_over_the_functionals": [-2, 5]}, "300 °C": {"r²SCAN+rVV10": 3, "range_over_the_functionals": [3, 8]}}, "in_r²SCAN+rVV10": {"geometry": {"about": "A bond here is a distance within 0.4 Å of the sum of two covalent radii, or 0.3 Å with H.", "binding": "1 of its O is bonded to 1 W of the surface. It donates 1 hydrogen bond.", "bonds_to_the_surface": {"adsorbate O (which had bonds to 1 C) to surface W (which had bonds to 5 O)": {"ang": [2.18], "bond_index_ICOBI": [0.3]}}, "hydrogen_bonds_ang": [{"adsorbate O–H···O": 1.74}], "height_of_its_lowest_O_over_the_outermost_O_ang": -0.21, "its_most_changed_bonds_free_and_adsorbed_ang": {"C–O": [[1.356, 1.307], [1.204, 1.235]], "O–H": [[0.968, 0.993]], "C–C": [[1.517, 1.536], [1.502, 1.485]]}, "largest_move_in_the_slab_but_for_H_ang": {"O": 0.23}, "shortest_distance_to_its_periodic_images_ang": 6.44}, "parts_of_the_energy_eV": {"straining_the_slab": 0.34, "straining_the_adsorbate": 0.16, "between_its_periodic_images_without_the_slab": 0.01, "joining_the_two_in_those_shapes": -2.03}, "rVV10's_term_within_the_whole_eV": -0.39, "bader_charges_e": {"net_on_the_adsorbate's_atoms": 0.08, "at_its_closest_bonds_before_and_after": {"adsorbate O (which had bonds to 1 C)": [-1.23, -1.29], "surface W (which had bonds to 5 O)": [3.13, 3.19]}}, "dipole_of_the_free_adsorbate_debye": 1.65, "shift_of_the_vacuum_level_on_adsorption_eV": -0.82, "structure": {"about": "In Å, from the slab's nearest atom, with z along the outward normal.", "cell_ang": [[10.416, 0.0, 0.0], [-0.042, 10.416, 0.0], [0.0, 0.0, 37.0]], "adsorbate": ["C -2.54 -4.39 1.71", "C -3.20 -3.00 1.69", "C -2.28 -2.05 1.03", "O -2.01 -2.08 -0.18", "O -1.67 -1.18 1.79", "H -3.23 -5.11 2.15", "H -2.31 -4.72 0.70", "H -1.62 -4.38 2.29", "H -4.12 -3.04 1.10", "H -3.43 -2.65 2.69", "H -1.04 -0.66 1.23"], "nearest_atoms_of_the_slab": ["O 0.00 0.00 0.00", "W -2.12 -2.58 -2.30", "O -5.13 -5.12 0.03", "O -0.70 -1.37 -2.33", "O -3.36 -1.09 -2.25", "O -1.03 -4.00 -1.79", "O -3.65 -3.64 -1.74", "O 0.39 -5.47 0.06", "O -4.71 -0.37 0.01", "O -3.33 -6.31 -1.71", "W 0.35 0.12 -1.67", "W -4.83 -5.07 -1.64", "W 0.49 -5.18 -1.60", "W -4.72 0.02 -1.64", "O -0.77 -6.60 -2.17", "O -1.10 1.25 -2.15"]}}, "orbital_levels_from_the_vacuum_eV": {"about": "A thin slab's edges differ from a thick crystal's, and may be those of either face. An empty level within 1.2 eV of the vacuum is left out.", "r²SCAN+rVV10": {"clean_slab_over_the_whole_zone": {"highest_filled": -8.24, "lowest_empty": -6.9}, "free_adsorbate": {"highest_filled": -6.78}, "clean_slab_on_the_mesh": {"highest_filled": -8.37, "lowest_empty": -6.31}, "with_the_adsorbate_on_the_mesh": {"highest_filled": -7.55, "lowest_empty": -5.49, "shares_of_those_on_the_adsorbate": [0.0, 0.0]}}, "HSE06": {"clean_slab_over_the_whole_zone": {"highest_filled": -8.99, "lowest_empty": -6.78}, "free_adsorbate": {"highest_filled": -7.75}, "clean_slab_on_the_mesh": {"highest_filled": -9.12, "lowest_empty": -6.17}, "with_the_adsorbate_on_the_mesh": {"highest_filled": -8.31, "lowest_empty": -5.35, "shares_of_those_on_the_adsorbate": [0.0, 0.0]}}}, "runs_below": "They are those on the slab with its adsorbate, and any that ran out of memory. The references' had like inputs, and are left out with their warnings. The first steps were stopped after six on purpose, which the DFT code can call a failure.", "run_times": ["relaxations with a learned potential, and not DFT (139 atoms): 42 s on one shared H100.", "search for poses with the learned potential PET-MAD-S 1.6.0 and D3 (139 atoms): 1,469 s on 16 vCPUs (Intel Xeon).", "r²SCAN+rVV10 first steps from several poses in the DFT code, 3 runs (139 atoms): 510 to 942 s each on 8 vCPUs (AMD EPYC).", "r²SCAN+rVV10 relaxation, 4 runs (139 atoms): 219 to 831 s each on 8 vCPUs (AMD EPYC).", "r²SCAN+rVV10 single point, 2 runs (139 atoms): 439 to 452 s each on 16 vCPUs (AMD EPYC).", "rev-vdW-DF2 and RPBE single points (139 atoms): 452 s on 8 vCPUs (Intel Xeon).", "HSE06 single point (139 atoms): 1,571 s on 16 vCPUs (AMD EPYC).", "run in the DFT code that needed more memory: 2,758 s on 16 vCPUs (AMD EPYC).", "ωB97M-V single point (139 atoms): 3,407 s on 32 vCPUs (Intel Xeon)."]}